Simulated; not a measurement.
{"formula": "V4MoSe10", "space_group": "R3m", "property": "relaxed structure and formation energy", "method": {"name": "r²SCAN+rVV10", "program": "dft", "known_error": "On layered crystals in our tests, it missed measured formation enthalpies by 0.08 eV per atom and volumes by 1.9% on average. Its competing phases and elements may have used any of our builds. Put on one zero, their energies agreed within 0.13 meV per atom in nine of ten, but about one magnetic run in fifty ended in another state."}, "notes": ["A learned potential took the relaxation's first steps, and DFT finished it. No distortion of lower symmetry was looked for, except any that an order of spins or orbitals brings, so the crystal may be unstable against one.", "The hull is built from a list of measured and predicted phases of these elements, in the same method. Most of those were relaxed by a learned potential and then loosely by DFT, which in a few left the potential's cell as it was.", "In our tests the cohesive energies of 22 transition metals missed by 0.4 eV per atom on average, and a compound carries its elements' errors in proportion.", "A label such as V1 counts that element's sites, in the structure's order.", "The formation energy is relative to bcc V, bcc Mo and trigonal Se.", "Our list of phases has no other structure of this formula, so none was compared.", "r²SCAN+rVV10 can choose the wrong magnetic order, or give one to a crystal that really has none."], "caution": "Some of these results are doubtful; see the notes after them.", "structure": {"cell": {"a": 3.329, "c": 96.254}, "sites": [["V", "3a", 0, 0, 0], ["V", "3a", 0, 0, 0.2004], ["V", "3a", 0, 0, 0.3998], ["V", "3a", 0, 0, 0.6002], ["Mo", "3a", 0, 0, 0.8003], ["Se", "3a", 0, 0, 0.05], ["Se", "3a", 0, 0, 0.0829], ["Se", "3a", 0, 0, 0.2505], ["Se", "3a", 0, 0, 0.2834], ["Se", "3a", 0, 0, 0.4498], ["Se", "3a", 0, 0, 0.4841], ["Se", "3a", 0, 0, 0.6502], ["Se", "3a", 0, 0, 0.6831], ["Se", "3a", 0, 0, 0.8507], ["Se", "3a", 0, 0, 0.8836]], "relaxed_in": "r²SCAN+rVV10", "before_relaxation": {"source": "a guess, made by putting other elements into another crystal's structure, and relaxing or resizing it with learned potentials", "space_group": "R3m", "cell": {"a": 3.338, "c": 109.448}, "sites": [["V", "3a", 0, 0, 0], ["V", "3a", 0, 0, 0.2004], ["V", "3a", 0, 0, 0.4001], ["V", "3a", 0, 0, 0.6], ["Mo", "3a", 0, 0, 0.7997], ["Se", "3a", 0, 0, 0.0522], ["Se", "3a", 0, 0, 0.0813], ["Se", "3a", 0, 0, 0.2522], ["Se", "3a", 0, 0, 0.2812], ["Se", "3a", 0, 0, 0.4513], ["Se", "3a", 0, 0, 0.4814], ["Se", "3a", 0, 0, 0.6522], ["Se", "3a", 0, 0, 0.6812], ["Se", "3a", 0, 0, 0.8525], ["Se", "3a", 0, 0, 0.8815]]}}, "values": {"formation_energy_eV_per_atom": -0.831, "energy_above_hull_meV_per_atom": 5, "cohesive_energy_eV_per_atom": 4.35, "band_gap_eV": 0.11, "gap_is_direct": false, "least_direct_gap_eV": 0.39, "density_g_per_cm3": 5.87, "volume_Å3_per_atom": 20.53, "magnetic_order": "ferrimagnetic", "kind_of_order_is_decided_in_this_method": false, "net_moment_μB_per_formula_unit": 0.0, "dimensions_of_bonding": 2, "is_polar": true, "nearest_neighbours_Å": {"V–Se": 2.49, "Mo–Se": 2.53}, "neighbours": {"V1, V2, V3 and V4": "6 Se at 2.49 Å and 6 V at 3.33 Å [VSe₆ trigonal prism]", "Mo": "6 Se at 2.53 Å and 6 Mo at 3.33 Å [MoSe₆ trigonal prism]", "Se1, Se2, Se3, Se4, Se7, Se8, Se9 and Se10": "3 V at 2.49 Å", "Se5 and Se6": "3 Mo at 2.53 Å"}, "lowest_mixture_of_other_formulas": [{"formula": "V5Se8", "space_group": "C2/m", "share_of_atoms": 0.598, "formation_energy_eV_per_atom": -0.987, "structure_is_from": "the Materials Project"}, {"formula": "V2Se9", "space_group": "C2/c", "share_of_atoms": 0.202, "formation_energy_eV_per_atom": -0.471, "structure_is_from": "the Materials Project"}, {"formula": "MoSe2", "space_group": "R3m", "share_of_atoms": 0.2, "formation_energy_eV_per_atom": -0.754, "structure_is_from": "the Materials Project"}], "energy_above_that_mixture_meV_per_atom": 5}, "notes_on_the_results": {"notes": ["The lowest orders that were compared lie within 1 meV per magnetic atom of each other, so in this method the crystal would order only below about 10 K, if at all, unless other pairs of spins couple more strongly.", "Through its 6 Se, each V shares edges with 6 V. Through its 6 Se, Mo shares edges with 6 Mo.", "The strongest bonds, judged by their lengths, form layers, and the shortest contact between those is Se–Se at 3.73 Å.", "The magnetic order is undecided, since the lowest states are too close to rank with confidence. Its opposed V moments are equal, as in an antiferromagnet, and it counts as ferrimagnetic only because no symmetry relates their sites.", "The band gap is indirect, from the zone-boundary point k = (0, 0, 1.5) to a point near k = (0.33, 0.33, 0). Both edges of the gap belong to the spin of the positive moments. The least direct gap within one spin lies at a point near k = (0.33, 0.33, 0). Here k is in the reciprocal axes of the conventional cell.", "Calculated moments can open a gap as narrow as this crystal's in one that is really a metal, as r²SCAN's do in TaSe₂, though a real gap may also be wider."]}, "run_times": {"relaxation_and_ground_state": ["The learned potential PET-OMat, first guess at the structure, which DFT may not use (15 atoms): 11 s on 4 vCPUs (AMD EPYC).", "r²SCAN+rVV10 single point, 2 runs (15 atoms): 17 s (121 k-points, light settings) and 31 s (49 k-points, spin-polarised) on 4 vCPUs (AMD EPYC).", "r²SCAN+rVV10 single point, 45 runs (spin-polarised, light settings): from 8 s (15 atoms, 121 k-points) to 14 min (60 atoms, 400 k-points) on 16 vCPUs (AMD EPYC), summing to 57 min.", "r²SCAN+rVV10 relaxation, 8 runs (spin-polarised): from 25 s (15 atoms, 121 k-points, 4 steps) to 88 s (30 atoms, 256 k-points, 2 steps) on 16 vCPUs (AMD EPYC), summing to 6.5 min.", "r²SCAN+rVV10 single point with band energies, 2 runs (15 atoms, 512 k-points, spin-polarised): 47 s (bands at 26 k-points) and 61 s (bands at 58 k-points) on 16 vCPUs (AMD EPYC).", "Together these used 17 vCPU-hours."]}}